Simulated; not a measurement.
{"property": "adsorption energy", "adsorbate": "SiMe3F", "adsorbate_name": "fluorotrimethylsilane", "adsorbate_formula": "C3H9FSi", "surface": "TiN(111), with a full layer of NH in the places of the next N", "series": ["Adsorption of trimethylsilyl compounds, Me3SiX, on TiN(111), with a full layer of NH in the places of the next N, changing the group X"], "definition": "The energy of the slab with one adsorbate, less those of the relaxed clean slab and the free adsorbate, so that a negative one means binding. It has no zero-point, thermal or spin–orbit term.", "method": "Plane-wave PAW DFT, with a dipole correction and Gaussian smearing of 0.2 eV, extrapolated to none. r²SCAN+rVV10 relaxed the slabs at a cutoff of 570 eV with a shifted 2×2 mesh, and their energies are single points with a shifted 3×3 mesh. rev-vdW-DF2 and vdW-DF2 each relaxed the lowest structure and its references again, with no search of its own (so a looser form may be lower in it) and with the slab scaled to its own lattice, at 510 eV (570 for vdW-DF2). The free adsorbate is in a box, at Γ with 0.01 eV of smearing, relaxed from a conformer that the learned potential OrbMol chose. The DFT code's cutoffs are the middle of a smooth edge, and its single points have its search for lower electronic states. The slab's runs have no spin.", "slab": "The slab was cut from the bulk crystal, with 7 atomic layers, of which 4 are Ti. The lowest 3 are held at the bulk's places. A held layer of O covers its back. Its cell has 48 Ti, 48 N, 12 H and 12 O, and one adsorbate on one side, which is 1.08 per nm².", "search": "The learned potential PET-MAD with D3 and another learned potential proposed poses from 240 starts and 48 further moves. DFT took a few steps in 10 trials, and went on to relax 4. The search was for the whole molecule, and didn't look for its reactions, whose products may lie much lower. Starts were put in contact, so a barrier may lie between the gas and a structure here.", "known_errors": "This sort of face wasn't checked against measurements. On others r²SCAN+rVV10 mostly bound small adsorbates too strongly, with mean errors of 23% for atoms, radicals and CO on bare metals, 31% for other molecules there and 41% on bare conducting compounds. Against the RPA on its own structures, on Cu, Ru, Mo and TiN, r²SCAN+rVV10 bound molecules more strongly by 0.42 eV on average (44%, in 38 cases), and atoms and radicals by 0.45 eV (12%, in 17). rev-vdW-DF2 did so by 21% and 13%. In 70 random cases, two searches that were at least as thorough as this one differed by over 0.05 eV in five (by up to 1.2 eV, or about 50%), and in a sixth only one of them found a minimum with the molecule whole. So a lower structure is missed in a few per cent or more. In 25 cases, 1.3 to 2 times the area moved the energy by 0.02 eV on average (1%), and 0.19 at most. On ten metallic faces two more held layers moved CO's and O's energies by 0.06 eV on average (2%), and by 0.13 at most.", "notes": ["The full, ordered layer is an idealised ending."], "adsorption_energy_eV": {"r²SCAN+rVV10": -0.44, "rev-vdW-DF2": -0.38, "vdW-DF2": -0.4}, "agreement": "The 3 functionals agree on the sign. They span 0.06 eV, or 14% of r²SCAN+rVV10's value.", "in_r²SCAN+rVV10": {"geometry": {"about": "A bond here is a distance within 0.4 Å of the sum of two covalent radii, or 0.3 Å with H.", "binding": "No atom of it is within bonding distance of the surface, and it has no ordinary hydrogen bond.", "pair_that_comes_nearest_to_a_bond_ang": {"adsorbate H to surface H": 2.1}, "height_of_its_lowest_C_over_the_outermost_N_ang": 3.33, "largest_move_in_the_slab_but_for_H_ang": {"Ti": 0.03}, "shortest_distance_to_its_periodic_images_ang": 6.16}, "parts_of_the_energy_eV": {"straining_the_slab": 0.02, "straining_the_adsorbate": 0.0, "between_its_periodic_images_without_the_slab": 0.0, "joining_the_two_in_those_shapes": -0.46}, "rVV10's_term_within_the_whole_eV": -0.33, "bader_charges_e": {"net_on_the_adsorbate's_atoms": -0.01}, "dipole_of_the_free_adsorbate_debye": 1.78, "work_function_clean_and_covered_eV": [2.49, 3.23], "structure": {"about": "In Å, from the slab's nearest atom, with z along the outward normal.", "cell_ang": [[10.347, 0.0, 0.0], [-5.174, 8.961, 0.0], [0.0, 0.0, 31.0]], "adsorbate": ["Si -1.76 -3.05 2.88", "C -3.53 -3.06 2.33", "H -4.05 -3.95 2.69", "H -3.59 -3.06 1.24", "H -4.06 -2.18 2.70", "C -0.88 -1.51 2.32", "H -1.38 -0.61 2.68", "H 0.15 -1.49 2.68", "H -0.85 -1.47 1.23", "C -0.86 -4.58 2.32", "H 0.17 -4.59 2.67", "H -0.85 -4.63 1.22", "H -1.36 -5.49 2.69", "F -1.75 -3.05 4.49"], "nearest_atoms_of_the_slab": ["H 0.00 0.00 0.00", "H 0.00 -6.10 0.00", "H -5.29 -3.05 0.00", "H 0.05 -3.05 0.00", "H -2.67 -1.48 0.00", "H -2.67 -4.62 0.00", "N -0.03 -6.04 -1.01", "N -5.21 -3.04 -1.01", "N -0.03 -0.05 -1.01", "N -2.62 -1.55 -1.01", "N -2.62 -4.54 -1.01", "N -0.03 -3.04 -1.01", "H 2.55 -4.55 0.01", "H -2.62 1.43 0.01", "H -5.22 -6.04 0.01", "H 2.55 -1.55 0.01", "H -2.62 -7.54 0.01", "H -5.22 -0.07 0.01", "Ti -1.75 -6.03 -2.08", "Ti -4.35 -4.53 -2.08", "Ti 0.83 -4.54 -2.08", "Ti -1.75 -0.05 -2.08", "Ti 0.83 -1.54 -2.08", "Ti -4.35 -1.55 -2.08", "Ti -1.76 -3.04 -2.05"]}}, "as_the_other_functionals_relaxed_it": {"rev-vdW-DF2": {"lattice_longer_by_percent": 0.1, "distance_from_its_H_to_H_ang": 2.13}, "vdW-DF2": {"lattice_longer_by_percent": 2.5, "distance_from_its_H_to_H_ang": 2.22}}, "orbital_levels_from_the_vacuum_eV": {"about": "An empty level within 1.2 eV of the vacuum is left out.", "r²SCAN+rVV10": {"free_adsorbate": {"highest_filled": -7.49}}}, "runs_below": "They are those on the slab with its adsorbate, and any that ran out of memory. The references' had like inputs, and are left out with their warnings. The first steps were stopped after six on purpose, which the DFT code can call a failure.", "run_times": ["relaxations with a learned potential, and not DFT (134 atoms): 34 s on one shared H100.", "search for poses with the learned potential PET-MAD-S 1.6.0 and D3 (134 atoms): 1,733 s on 16 vCPUs (AMD EPYC).", "r²SCAN+rVV10 first steps from several poses in the DFT code, 3 runs (134 atoms): 1,043 to 1,603 s each on 8 vCPUs (Intel Xeon).", "r²SCAN+rVV10 relaxation (134 atoms): 131 s on 8 vCPUs (Intel Xeon).", "run in the DFT code that needed more memory, 2 runs: 398 to 1,011 s each on 8 vCPUs (AMD EPYC, Intel Xeon).", "r²SCAN+rVV10 single point (134 atoms): 314 s on 16 vCPUs (AMD EPYC).", "r²SCAN+rVV10 single point, 3 runs (134 atoms): 724 to 1,700 s each on 8 vCPUs (AMD EPYC, Intel Xeon).", "rev-vdW-DF2 relaxation (134 atoms): 928 s on 8 vCPUs (Intel Xeon).", "rev-vdW-DF2 single point (134 atoms): 162 s on 8 vCPUs (AMD EPYC).", "vdW-DF2 relaxation (134 atoms): 544 s on 8 vCPUs (Intel Xeon).", "vdW-DF2 single point (134 atoms): 111 s on 16 vCPUs (AMD EPYC)."]}